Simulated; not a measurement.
{"formula": "K3RhV2O8", "space_group": "P-3m1", "property": "relaxed structure and formation energy", "method": {"name": "r²SCAN", "program": "dft", "known_error": "On oxides and halides in our tests, it missed measured formation enthalpies by 0.07 eV per atom and volumes by 1% on average. Its competing phases and elements may have used any of our builds. Put on one zero, their energies agreed within 0.13 meV per atom in nine of ten, but about one magnetic run in fifty ended in another state."}, "notes": ["A learned potential took the relaxation's first steps, and DFT finished it. No distortion of lower symmetry was looked for, except any that an order of spins or orbitals brings, so the crystal may be unstable against one.", "The hull is built from a list of measured and predicted phases of these elements, in the same method. Most of those were relaxed by a learned potential and then loosely by DFT, which in a few left the potential's cell as it was.", "In our tests the cohesive energies of 22 transition metals missed by 0.4 eV per atom on average, and a compound carries its elements' errors in proportion.", "A label such as K1 counts that element's sites, in the structure's order.", "The formation energy is relative to bcc K, fcc Rh, bcc V and O₂ molecules.", "Our list of phases has no other structure of this formula, so none was compared.", "In our tests on compounds of Rh, Ir, Pd, Pt or Au with oxygen or a halogen, the gap in r²SCAN was typically 30 to 50% narrower than HSE06's, which may itself be too wide."], "structure": {"cell": {"a": 5.636, "c": 7.358}, "sites": [["K", "1a", 0, 0, 0], ["K", "2d", "1/3", "2/3", 0.3159], ["Rh", "1b", 0, 0, 0.5], ["V", "2d", "1/3", "2/3", 0.7429], ["O", "2d", "1/3", "2/3", 0.9668], ["O", "6i", 0.1662, 0.8338, 0.6632]], "relaxed_in": "r²SCAN", "before_relaxation": {"source": "a calculated one from the Alexandria database", "space_group": "P-3m1", "cell": {"a": 5.74, "c": 7.527}, "sites": [["K", "1a", 0, 0, 0], ["K", "2d", "1/3", "2/3", 0.3076], ["Rh", "1b", 0, 0, 0.5], ["V", "2d", "1/3", "2/3", 0.7382], ["O", "2d", "1/3", "2/3", 0.9619], ["O", "6i", 0.1655, 0.8345, 0.661]]}}, "values": {"formation_energy_eV_per_atom": -2.211, "energy_above_hull_meV_per_atom": 8, "cohesive_energy_eV_per_atom": 5.07, "band_gap_eV": 1.82, "gap_is_direct": false, "least_direct_gap_eV": 1.91, "density_g_per_cm3": 3.69, "volume_Å3_per_atom": 14.46, "magnetic_order": "none", "dimensions_of_bonding": 3, "is_polar": false, "nearest_neighbours_Å": {"V–O": 1.65, "Rh–O": 2.02, "K–O": 2.57}, "neighbours": {"K1": "12 O (6 at 2.96 and 6 at 3.26 Å)", "K2": "10 O (1 at 2.57, 6 at 2.82 and 3 at 3.03 Å)", "Rh": "6 O at 2.02 Å [RhO₆ octahedron]", "V": "4 O (1 at 1.65 and 3 at 1.73 Å) [VO₄ tetrahedron]", "O1": "1 V at 1.65 Å and 4 K (1 at 2.57 and 3 at 3.26 Å)", "O2": "1 V at 1.73 Å, 1 Rh at 2.02 Å (V–O–Rh 163°) and 4 K (2 at 2.82, 1 at 2.96 and 1 at 3.03 Å)"}, "shortest_distances_of_other_pairs_Å": {"K–V": 3.14, "K–Rh": 3.52, "Rh–V": 3.71, "K–K": 4.0}, "lowest_mixture_of_other_formulas": [{"formula": "K5V3O10", "space_group": "P4_12_12", "share_of_atoms": 0.643, "formation_energy_eV_per_atom": -2.498, "structure_is_from": "the Materials Project"}, {"formula": "Rh2O3", "space_group": "Pbcn", "share_of_atoms": 0.179, "formation_energy_eV_per_atom": -0.894, "structure_is_from": "the Materials Project"}, {"formula": "KVO3", "space_group": "Pbcm", "share_of_atoms": 0.179, "formation_energy_eV_per_atom": -2.543, "structure_is_from": "the Materials Project"}], "energy_above_that_mixture_meV_per_atom": 8}, "notes_on_the_results": {"notes": ["Through its 6 O, Rh shares corners with 6 V. Through its 4 O, V shares corners with 3 Rh. That count leaves out K.", "No moments survive from a start with parallel spins.", "The band gap is indirect, from L to a point near k = (0.17, 0.17, 0.5). The least direct gap lies at L. Here k is in the reciprocal axes of the conventional cell."]}, "run_times": {"relaxation_and_ground_state": ["The learned potential PET-OMat, first guess at the structure, which DFT may not use (14 atoms): 12 s on 4 vCPUs (AMD EPYC).", "r²SCAN single point, 2 runs (14 atoms): 13 s (48 k-points, spin-polarised) and 18 s (240 k-points) on 4 vCPUs (Intel Xeon).", "r²SCAN relaxation (14 atoms, 48 k-points, 6 steps): 17 s on 4 vCPUs (Intel Xeon).", "r²SCAN single point with band energies, 2 runs (14 atoms, 48 k-points): 14 s (bands at 37 k-points) and 18 s (bands at 40 k-points) on 4 vCPUs (Intel Xeon).", "Together these used 6.1 vCPU-minutes."]}}